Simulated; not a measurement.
{"formula": "Sr5Ag4Zn", "space_group": "P4/mmm", "property": "electric field gradients and quadrupole couplings", "method": {"name": "r²SCAN", "program": "dft", "known_error": "In our tests on 74 crystals, 83 quadrupole couplings of various elements lay typically 10% from the measured ones, and within 25% four times in five, though small ones can be far off."}, "notes": ["The gradients are for atoms at rest. Vzz is the tensor's principal value of largest size. A coupling is the size of eQVzz/h, for the isotope's tabulated quadrupole moment Q (Stone, IAEA, INDC(NDS)-0833, 2021). A site's number counts its element's sites in the structure's order."], "caution": "Some of these results are doubtful; see the notes after them.", "values": {"sites": {"Sr1": {"Vzz_1e21_V_per_m2": null}, "Sr2": {"Vzz_1e21_V_per_m2": 0.21, "asymmetry": 0.0, "isotope": "87Sr", "quadrupole_coupling_size_MHz": 1.58, "highest_NQR_line_MHz": 0.264}, "Sr3": {"Vzz_1e21_V_per_m2": 0.01}, "Ag1": {"Vzz_1e21_V_per_m2": null}, "Ag2": {"Vzz_1e21_V_per_m2": -1.65, "asymmetry": 0.0}, "Zn": {"Vzz_1e21_V_per_m2": 0.58, "asymmetry": 0.0, "Vzz_axis": "along c", "isotope": "67Zn", "quadrupole_coupling_size_MHz": 1.7, "highest_NQR_line_MHz": 0.51}}}, "structure": {"cell": {"a": 3.896, "c": 19.447}, "sites": [["Sr", "1a", 0, 0, 0], ["Sr", "2g", 0, 0, 0.1996], ["Sr", "2g", 0, 0, 0.4011], ["Ag", "2h", 0.5, 0.5, 0.1], ["Ag", "2h", 0.5, 0.5, 0.3], ["Zn", "1d", 0.5, 0.5, 0.5]], "relaxed_in": "r²SCAN", "starting_structure": "a calculated one from the Alexandria database"}, "ground_state": {"method": "r²SCAN", "program": "dft", "energy_above_hull_meV_per_atom": 58, "magnetic_order": "none"}, "notes_on_the_results": {"notes": ["In 10²¹ V/m², Vzz comes out as +0.15 (asymmetry 0.00) at Sr1 and +0.39 (asymmetry 0.00) at Ag1. That isn't given as a value, since it changes much with the k-points.", "At Zn, a coarser mesh of k-points changes the gradient by 21%.", "At Sr2, Sr3 and Ag2, a coarser mesh of k-points may change the gradient by up to a quarter, or by 0.04 × 10²¹ V/m² where it is small.", "At Sr3 the asymmetry comes out as 0.00, and 87Sr's coupling and highest NQR line as 0.042 and 0.007 MHz. Only Vzz is given as a value, and it shows only that the gradient is near zero, since in a metal so small a one may be mostly the k-mesh's noise."]}, "run_times": {"this_property": ["r²SCAN single point with electric field gradients, 2 runs (10 atoms): 15 s (676 k-points) and 22 s (1,350 k-points) on 16 vCPUs (AMD EPYC)."]}}